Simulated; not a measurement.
{"formula": "V4SiTe8", "space_group": "F-43m", "property": "orbital make-up of the electronic states", "method": {"name": "r²SCAN+rVV10, with Löwdin's projections of the states", "program": "our DFT code", "known_error": "In our tests on 61 crystals, our DFT code and VASP agreed within 0.05 eV on a centre and 1 point on a share nine times in ten, but another choice of orbitals often changes a share by 10 to 60% of itself, and typically moves a centre by 0.1 eV, or by 0.3 for an early metal's d and 0.7 for a metal's p."}, "notes": ["Our DFT code projects the states on free atoms' orbitals, made orthogonal by Löwdin's method, and our own script averages over energy, so counts and shares are approximate.", "A shell's centre is the mean energy of the middle 80% of its filled states, over all its element's atoms, and its marks are the means around their 10% and 90% points. Its count includes its share of the bonds, so a formally empty shell has one too.", "Energies are from the Fermi level, and states are counted down to −17 eV. A shell may have gaps between its marks, so its centre is a mean and needn't be a level. Weight in a distant band can pull a mark far out, and the centre too.", "Densities of states are of both spins, and are converged to about 5%, except beside narrow peaks and in dips. Those at the Fermi level are averaged over about 0.1 eV, so beside a steep edge they take in its tail.", "The rest of the states lies in shells that aren't named, such as most elements' outer s, or in no orbital, as between the atoms. Most metals' empty p shells aren't projected on, so their neighbours' counts and shares take in part of that weight.", "These states are calculated without spin–orbit coupling, which would split Te 5p.", "The remaining notes are on the crystal's structure and ground state.", "r²SCAN+rVV10 can give a metal moments that are too large, or that the real one lacks, and can choose the wrong order."], "values": {"filled_shells": {"V 3d": {"electrons_per_atom": 3.9, "centre_eV": -1.65, "lower_mark_eV": -4.0, "upper_mark_eV": -0.3}, "Si 3p": {"electrons_per_atom": 2.5, "centre_eV": null, "lower_mark_eV": null, "upper_mark_eV": -1.7}, "Te 5s": {"electrons_per_atom": 1.8, "centre_eV": -11.46, "lower_mark_eV": -12.7, "upper_mark_eV": -8.1}, "Te 5p": {"electrons_per_atom": 4.4, "centre_eV": -3.03, "lower_mark_eV": -5.3, "upper_mark_eV": -1.3}}, "states_at_the_fermi_level_per_eV_per_atom": 0.91, "mean_states_per_eV_per_atom_in_ranges_from_the_fermi_level": {"−1.5 to 0 eV": 0.66, "−0.3 to 0 eV": 0.51, "0 to 0.3 eV": 0.45, "0 to 1.5 eV": 0.5}, "shares_at_the_fermi_level_percent": {"V 3d": 81, "Te 5p": 13, "Si 3p": 3, "Te 5s": 2, "the rest": 3}, "states_at_the_fermi_level_per_eV_per_atom_of_its_element": {"V 3d": 2.39, "Si 3p": 0.3, "Te 5s": 0.023, "Te 5p": 0.19}}, "structure": {"cell": {"a": 11.057}, "sites": [["V", "16e", 0.3916, 0.3916, 0.3916], ["Si", "4a", 0, 0, 0], ["Te", "16e", 0.1356, 0.1356, 0.1356], ["Te", "16e", 0.6307, 0.6307, 0.6307]], "relaxed_in": "r²SCAN+rVV10", "starting_structure": "a calculated one, made by putting other elements into a structure from the Materials Project or the Crystallography Open Database and relaxing it with the learned potential PET-OMat"}, "ground_state": {"method": "r²SCAN+rVV10", "program": "our DFT code", "energy_above_hull_meV_per_atom": 71, "magnetic_order": "ferromagnetic"}, "notes_on_the_results": {"notes": ["Part of Si 3p lies far down, among the s bands, which pull its lower mark down to −11.8 eV, and can pull its centre too, which comes out at −5.11 eV, so neither is given as a value.", "Within 1.5 eV of the Fermi level the density of states, per eV and atom and averaged over about 0.1 eV, is highest (1.10) at −1.00 eV. Within 1.5 eV of the Fermi level it is lowest (0.055) at −0.30 eV."]}, "run_times": {"this_property": ["Our DFT code, r²SCAN+rVV10 single point with density of states (13 atoms, 6×6×6 k-mesh, 11×11×11 k-mesh for the density of states, spin-polarised): 67 s on 16 vCPUs (AMD EPYC)."]}}